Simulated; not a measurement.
{"material": "amorphous Ge₂₁As₉Se₇₀", "nominal_atomic_percent": {"As": 9.0, "Ge": 21.0, "Se": 70.0}, "how_its_cells_were_made": "A learned potential (a NEP) cooled 6 melts of about 100 atoms (starting temperature 1200 K) at 0.7 K/ps, under 0.3 GPa, and another, PET-MAD, annealed them. VASP, in r²SCAN+rVV10 without spin, then relaxed each glass's atoms and volume at 0 K. The melts were cooled under a load, which was chosen to bring six trial glasses near their measured densities. So fast a quench leaves more disorder than a real glass has, and the composition may really crystallise or unmix.", "cell": "Number 2 of 6. One cell's values scatter about the glass's.", "atoms_in_the_cell": {"As": 10, "Ge": 21, "Se": 71}, "structure": {"method": "A learned potential's quench, last relaxed in r²SCAN+rVV10 by our DFT code.", "cubic_cell_side_angstrom": 14.719, "positions_angstrom": {"As": [[9.66, 1.37, 13.53], [2.85, 6.82, 4.95], [8.68, 3.98, 1.38], [0.41, 1.52, 8.15], [0.11, 13.71, 11.35], [13.86, 6.7, 4.43], [3.48, 2.88, 8.88], [8.88, 8.47, 11.56], [6.29, 9.53, 8.93], [14.44, 5.91, 9.58]], "Ge": [[2.73, 1.04, 12.17], [10.14, 13.68, 6.25], [5.74, 12.64, 8.36], [10.4, 7.62, 4.88], [5.57, 5.96, 7.98], [8.5, 0.15, 8.65], [7.21, 10.86, 13.56], [13.51, 4.39, 0.66], [14.3, 12.32, 3.24], [12.4, 4.25, 12.01], [11.61, 10.96, 3.93], [6.84, 3.25, 9.69], [10.33, 6.39, 14.08], [2.08, 3.53, 14.33], [4.42, 9.65, 13.0], [5.2, 5.56, 2.7], [13.61, 0.28, 5.61], [7.48, 6.58, 5.06], [8.6, 13.74, 0.65], [4.28, 12.64, 4.97], [2.61, 10.22, 3.28]], "Se": [[13.98, 8.29, 9.13], [2.34, 14.3, 10.37], [8.59, 8.28, 6.28], [9.0, 2.27, 9.63], [3.37, 5.32, 8.57], [5.07, 11.92, 13.13], [4.39, 10.99, 9.36], [11.45, 0.09, 4.67], [12.36, 4.99, 8.75], [4.53, 6.11, 0.5], [12.25, 12.21, 2.02], [12.52, 4.67, 4.17], [6.46, 4.76, 6.16], [3.85, 8.49, 10.97], [12.42, 8.97, 10.69], [13.67, 2.47, 6.46], [4.43, 13.97, 6.93], [7.12, 5.65, 9.76], [0.94, 5.43, 0.36], [13.68, 11.0, 5.12], [10.37, 8.67, 13.45], [14.03, 5.96, 11.95], [2.29, 9.0, 13.94], [13.7, 3.24, 2.75], [12.56, 3.01, 10.0], [12.22, 6.36, 0.84], [9.77, 11.53, 5.3], [7.3, 11.16, 7.4], [0.76, 12.18, 13.07], [6.37, 8.67, 13.98], [2.46, 11.14, 5.44], [6.74, 3.74, 2.84], [7.81, 2.72, 14.26], [1.96, 7.95, 3.01], [10.16, 4.99, 12.19], [4.71, 10.8, 2.31], [4.42, 3.86, 14.61], [12.82, 2.76, 13.82], [1.44, 1.65, 0.93], [9.44, 5.6, 4.11], [0.53, 10.32, 11.55], [2.36, 2.18, 6.88], [7.45, 0.21, 2.34], [5.59, 2.34, 7.9], [5.05, 1.34, 12.56], [3.3, 4.71, 3.87], [5.16, 8.19, 7.27], [8.0, 0.01, 6.32], [3.87, 14.47, 3.43], [6.74, 14.02, 9.99], [0.34, 14.51, 3.76], [8.14, 14.23, 13.1], [1.55, 3.07, 12.04], [10.33, 8.4, 9.63], [10.63, 13.78, 8.58], [14.56, 13.94, 7.5], [5.27, 14.31, 1.61], [5.99, 7.63, 3.53], [2.05, 14.57, 14.2], [10.63, 0.26, 0.77], [6.0, 11.18, 4.25], [0.8, 6.04, 6.03], [5.49, 3.47, 11.63], [1.15, 11.34, 1.76], [8.31, 11.4, 0.9], [8.29, 6.21, 0.53], [2.66, 7.1, 12.53], [14.17, 11.84, 10.03], [8.51, 10.88, 11.56], [10.83, 8.95, 2.96], [12.35, 7.42, 6.19]]}}, "density": {"method": "The volume that VASP's r²SCAN+rVV10 gave after the learned potential's quench.", "known_error": "It was about 4% under the measured density in 32 chalcogenide glasses and films.", "g_per_cm3": 4.1}, "thermal_conductivity": {"method": "Calculated by the harmonic theory of Allen and Feldman, in r²SCAN+rVV10 without spin, by our plane-wave PAW DFT code. That relaxed the cell's atoms again at its volume, to 0.003 eV/Å, and found its force constants by perturbation theory, at 300 eV and Γ. They were interpolated to 4×4×4 wavevectors, with the long-ranged forces of the Born charges. A mode's diffusivity sums its couplings to the others by the heat flux, and we gave that sum's delta function a Gaussian's standard deviation of 0.39 meV, which is four spacings of the lower half of the modes. The modes have Bose–Einstein statistics, and the structure is frozen at every temperature. Anharmonicity, the long free paths of sound waves, any electrons' heat and a film's interfaces are left out.", "known_error": "It usually reads low, and it failed its check on changes. For about 35 chalcogenide glasses and films at room temperature, it gave a median of about 0.75 of the measured value, and 0.6 to 1.15 for eight in ten. Most bulk selenides read about 0.7, as did Ge₂Sb₂Te₅, the best-measured film, while one laboratory's films and two Te-rich glasses mostly read high. It followed the changes among bulk Ge–Ga–Se glasses, but among like tellurides it did worse than assuming none. Other temperatures are unchecked, and many such glasses soften or crystallise below 600 K.", "at_300_k_w_per_m_k": 0.139, "along_x_y_and_z_at_300_k_w_per_m_k": [0.155, 0.151, 0.112], "by_temperature_w_per_m_k": {"100 K": 0.124, "150 K": 0.132, "200 K": 0.136, "250 K": 0.138, "300 K": 0.139, "400 K": 0.14, "500 K": 0.141, "600 K": 0.141}}, "dielectric_response": {"method": "Perturbation theory in r²SCAN+rVV10 by our DFT code, on one shifted k-point, with the ions' part from the harmonic modes at Γ. One soft mode can dominate that part in a cell.", "known_error": "These weren't checked against measurements, and defect levels in a quenched cell's gap can inflate them. In 99 chalcogenide cells the electronic constant was a median 6% above that of a method in VASP, and the static one 9%.", "electronic_dielectric_constant": 6.35, "static_dielectric_constant": 8.46, "mean_born_charges_e": {"As": 1.62, "Ge": 2.38, "Se": -0.93}}, "run_times": ["r²SCAN+rVV10 relaxation, perturbation theory with a field and Allen–Feldman sums in our DFT code (102 atoms): 2,785 s on 16 vCPUs (AMD EPYC)."]}